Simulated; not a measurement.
{"formula": "Er2SiAt2", "space_group": "P-3m1", "property": "refractive index and optical absorption", "method": {"name": "r²SCAN+rVV10 by independent particles, moved to HSE06's gap, without excitons, local fields, phonons or spin–orbit coupling", "program": "our DFT code", "known_error": "We have no test with 4f electrons held in the core, and in our tests on 54 other crystals with direct gaps over 1.2 eV, it missed the refractive index measured below the gap by 3% on average."}, "notes": ["The remaining notes are on the crystal's structure and ground state.", "Nearly all the compounds of At from which the hull is built are copies of like elements' compounds, so a missing competing phase is likelier than usual.", "Er is calculated as trivalent, with its 4f electrons held in the core, so their moment and levels are left out. Its PAW file is pslibrary's, regenerated with an added f projector that was set by agreement with VASP.", "Spin–orbit coupling, left out unless a result names it, is strong in At. In our r²SCAN tests it raised four astatides' formation energies by 0.2 eV per At atom, lowered KAtF₄'s by as much, and narrowed the astatides' gaps by up to 0.9 eV."], "caution": "Some of these results are doubtful; see the notes after them.", "values": {"refractive_index_at_long_wavelengths": 3.47, "electronic_permittivity": 12.1, "refractive_index_at_589_nm": 2.36, "refractive_index_at_589_nm_by_polarisation": {"across c": 2.05, "along c": 3.37}, "birefringence_at_long_wavelengths": 0.849, "birefringence_at_589_nm": 1.313, "abbe_number": null, "onset_of_direct_absorption_at_1_per_μm_eV": 0.92, "onset_above_band_gap_eV": 0.56, "onset_of_direct_absorption_at_10_per_μm_eV": 0.96, "direct_absorption_at_589_nm_per_μm": 31, "efficiency_of_an_ideal_solar_cell_0.5_μm_thick_by_direct_absorption_percent": 5.7}, "structure": {"cell": {"a": 4.196, "c": 10.754}, "sites": [["Er", "2d", "1/3", "2/3", 0.1399], ["Si", "1a", 0, 0, 0], ["At", "2d", "1/3", "2/3", 0.6652]], "relaxed_in": "r²SCAN+rVV10", "starting_structure": "a guess, made by putting other elements into another crystal's structure, with its cell estimated from like compounds, by learned potentials and a fit to DFT's volumes"}, "ground_state": {"method": "r²SCAN+rVV10", "program": "our DFT code", "energy_above_hull_meV_per_atom": 0, "magnetic_order_without_4f_moments": "none"}, "notes_on_the_results": {"notes": ["Every transition is moved up by 0.25 eV, which makes the least direct gap 0.92 eV, as in HSE06. The band gap in HSE06 is 0.36 eV, and without phonons nothing is absorbed between the two.", "The transition across r²SCAN+rVV10's least direct gap, at M, is allowed: its Kane energy 2|p|²/m is 1.54 eV, as a mean over polarisations (2.3 across c and 0.00 along c).", "Some polarisation reaches 1 per μm at 0.92 eV, and at 1.38 eV all of them do, a spread of 0.46 eV. By axis, it is first reached at 0.92 eV across c and 1.38 eV along c.", "Up to 8 eV, the mean ε₂, smoothed by 0.1 eV, has peaks of 12 at 1.1 eV, 7.5 at 2.0 eV, 8.3 at 4.8 eV and 10 at 5.8 eV.", "Light of 589 nm lies above the direct gap, so the index there is the real part of a complex one, which we haven't tested and which can change fast with the wavelength. The mean index doesn't rise from 656 nm to 486, where it is 2.96 and 2.38, so it has no Abbe number.", "Sunlight (AM1.5G) offers 67.4 mA/cm² above the band gap of 0.36 eV, of which a film 500 nm thick on a mirror, with no reflection at its front, absorbs 52.0 by direct transitions. With only the radiative loss of a perfect absorber with that gap, a film's efficiency would be 5.7%.", "Local fields would lower the index and the absorption most for light polarised perpendicular to its layers. In our tests on four layered semiconductors, that index less the one within the layers was 0.2 to 0.6 too high, so a large birefringence may be half the real one, and a small one many times too small or of the wrong sign. With At, spin–orbit coupling could lower the edge by anything from almost nothing to about 1.2 eV, and no value from this spectrum is corrected for that. If p, d or f levels of At form a band edge, spin–orbit coupling mixes them, which can shrink the spread between polarisations. The 4f electrons of Er are held in the core, so every transition from or to them is missing, and the real crystal can absorb light below these onsets.", "Spin–orbit coupling, which is left out, may take much of so narrow a gap or invert it, which would make this spectrum's edge false.", "The onsets share the error of HSE06's gap. We have no test on a narrow gap among heavy atoms with 4f electrons in the core, and in our tests on 56 compounds of Tl, Pb or Bi, HSE06 without spin–orbit coupling missed the measured gap by 0.5 eV on average, and was usually too wide.", "The remaining notes are on the crystal's structure and ground state.", "A further run in VASP shows that spin–orbit coupling may open, close or invert a gap in the ground state.", "In r²SCAN+rVV10, a gap as narrow as this crystal's is often half the real one, or less."]}, "run_times": {"this_property": ["Our DFT code, HSE06 single point with band energies, 2 runs (5 atoms, 144 k-points): 95 s (bands at 6 k-points) and 1.9 min (bands at 2 k-points) on 16 vCPUs (Intel Xeon).", "Our DFT code, r²SCAN+rVV10 single point with independent-particle optics, 2 runs (5 atoms, 243 k-points): 34 s (1 k-point for the optics, 19 empty bands) and 8.9 min (39 empty bands, k·p interpolation between the k-points) on 4 vCPUs (Intel Xeon).", "Together these used 93 vCPU-minutes."]}}